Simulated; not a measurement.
{"formula": "Y2Nb2Ge2C", "space_group": "I4/mmm", "property": "relaxed structure and formation energy", "method": {"name": "r²SCAN", "program": "dft", "known_error": "On alloys and other crystals with few anions or none in our tests, it missed measured formation enthalpies by 0.05 eV per atom and volumes by 1.5% on average. Its competing phases and elements may have used any of our builds. Put on one zero, their energies agreed within 0.13 meV per atom in nine of ten, but about one magnetic run in fifty ended in another state."}, "notes": ["A learned potential took the relaxation's first steps, and DFT finished it. No distortion of lower symmetry was looked for, except any that an order of spins or orbitals brings, so the crystal may be unstable against one.", "The hull is built from a list of measured and predicted phases of these elements, in the same method. Most of those were relaxed by a learned potential and then loosely by DFT, which in a few left the potential's cell as it was.", "In our tests the cohesive energies of 22 transition metals missed by 0.4 eV per atom on average, and a compound carries its elements' errors in proportion.", "The states at the Fermi level are averaged over about 0.1 eV.", "The formation energy is relative to hcp Y (ferromagnetic in r²SCAN, unlike the real metal; the moments lower that metal by about 40 meV per Y atom), bcc Nb, diamond Ge and graphite.", "Our list of phases has no other structure of this formula, so none was compared."], "caution": "Some of these results are doubtful; see the notes after them.", "structure": {"cell": {"a": 4.249, "c": 15.085}, "sites": [["Y", "4e", 0, 0, 0.1662], ["Nb", "4c", 0, 0.5, 0], ["Ge", "4e", 0, 0, 0.3715], ["C", "2a", 0, 0, 0]], "relaxed_in": "r²SCAN", "before_relaxation": {"source": "a calculated one from the Alexandria database", "space_group": "I4/mmm", "cell": {"a": 4.272, "c": 15.115}, "sites": [["Y", "4e", 0, 0, 0.1663], ["Nb", "4c", 0, 0.5, 0], ["Ge", "4e", 0, 0, 0.3712], ["C", "2a", 0, 0, 0]]}}, "values": {"formation_energy_eV_per_atom": -0.735, "energy_above_hull_meV_per_atom": 109, "cohesive_energy_eV_per_atom": 5.95, "band_gap_eV": 0.0, "states_at_fermi_level_per_eV_per_atom": 0.52, "unenhanced_sommerfeld_coefficient_mJ_per_K2_per_mol_of_atoms": 1.22, "density_g_per_cm3": 6.35, "volume_Å3_per_atom": 19.46, "magnetic_order": "ferromagnetic", "kind_of_order_is_decided_in_this_method": false, "net_moment_μB_per_formula_unit": 0.29, "dimensions_of_bonding": 3, "is_polar": false, "nearest_neighbours_Å": {"Nb–C": 2.12, "Y–C": 2.51, "Nb–Ge": 2.88}, "neighbours": {"Y": "1 C at 2.51 Å, 5 Ge (4 at 3.06 and 1 at 3.10 Å) and 4 Nb at 3.29 Å", "Nb": "2 C at 2.12 Å (180° apart), 4 Ge at 2.88 Å, 4 Nb at 3.00 Å and 4 Y at 3.29 Å", "Ge": "4 Nb at 2.88 Å and 5 Y (4 at 3.06 and 1 at 3.10 Å)", "C": "4 Nb at 2.12 Å and 2 Y at 2.51 Å [CNb₄Y₂ octahedron]"}, "shortest_distances_of_other_pairs_Å": {"Ge–Ge": 3.88, "Y–Y": 3.93}, "lowest_mixture_of_other_formulas": [{"formula": "Y4Ge3", "space_group": "I-43d", "share_of_atoms": 0.4, "formation_energy_eV_per_atom": -1.013, "structure_is_by_analogy": true}, {"formula": "Y2Nb3Ge4", "space_group": "Pnma", "share_of_atoms": 0.257, "formation_energy_eV_per_atom": -0.819, "structure_is_from": "the Materials Project"}, {"formula": "Nb6C5", "space_group": "C2/m", "share_of_atoms": 0.236, "formation_energy_eV_per_atom": -0.699, "structure_is_from": "the Materials Project"}, {"formula": "Nb2C", "space_group": "Pnma", "share_of_atoms": 0.107, "formation_energy_eV_per_atom": -0.591, "structure_is_from": "the Materials Project"}], "energy_above_that_mixture_meV_per_atom": 109}, "notes_on_the_results": {"notes": ["The magnetic order is undecided, since a rougher run with opposed spins, which are slight within the atomic spheres, ended near or below parallel spins and wasn't followed up. DFT often gives a metal weak moments that the real one lacks, so this one's may not be real."]}, "run_times": {"relaxation_and_ground_state": ["The learned potential PET-MAD, first guess at the structure, which DFT may not use (7 atoms): 10 s on 4 vCPUs (AMD EPYC).", "r²SCAN single point, 9 runs: from 8 s (7 atoms, 243 k-points, light settings) to 45 s (14 atoms, 144 k-points, spin-polarised, light settings) on 4 vCPUs (Intel Xeon), summing to 3.4 min.", "r²SCAN single point, 2 runs (14 atoms, 144 k-points, spin-polarised, light settings): 12 to 82 s each on 16 vCPUs (Intel Xeon).", "r²SCAN relaxation, 2 runs (7 atoms, spin-polarised): 15 s (288 k-points, 5 steps) and 20 s (800 k-points, 4 steps) on 16 vCPUs (Intel Xeon).", "r²SCAN single point with band energies (7 atoms, 800 k-points, bands at 172 k-points, spin-polarised): 25 s on 16 vCPUs (Intel Xeon).", "Together these used 55 vCPU-minutes."]}}